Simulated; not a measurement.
{"formula": "Ni3CoSe8", "space_group": "C2/m", "property": "electric field gradients and quadrupole couplings", "method": {"name": "r²SCAN+rVV10", "program": "our DFT code", "known_error": "In our tests on 74 crystals, 83 quadrupole couplings of various elements lay typically 10% from the measured ones, and within 25% four times in five, though small ones can be far off."}, "notes": ["The gradients are for atoms at rest. Vzz is the tensor's principal value of largest size. A coupling is the size of eQVzz/h, for the isotope's tabulated quadrupole moment Q (Stone, IAEA, INDC(NDS)-0833, 2021). A site's number counts its element's sites in the structure's order."], "caution": "Some of these results are doubtful; see the notes after them.", "values": {"sites": {"Ni1": {"Vzz_1e21_V_per_m2": 1.14, "asymmetry": 0.63, "isotope": "61Ni", "quadrupole_coupling_size_MHz": 4.48, "highest_NQR_line_MHz": 2.38}, "Ni2": {"Vzz_1e21_V_per_m2": 1.11, "asymmetry": 0.61, "isotope": "61Ni", "quadrupole_coupling_size_MHz": 4.33, "highest_NQR_line_MHz": 2.29}, "Co": {"Vzz_1e21_V_per_m2": 2.21, "asymmetry": 0.0, "Vzz_axis": "along c", "isotope": "59Co", "quadrupole_coupling_size_MHz": 22.4, "highest_NQR_line_MHz": 4.8}, "Se1": {"Vzz_1e21_V_per_m2": 5.01, "asymmetry": 0.02}, "Se2": {"Vzz_1e21_V_per_m2": -10.1, "asymmetry": 0.98}, "Se3": {"Vzz_1e21_V_per_m2": -10.2, "asymmetry": 0.97}}}, "structure": {"cell": {"a": 12.252, "b": 7.072, "c": 5.007, "beta": 90.22}, "sites": [["Ni", "2a", 0, 0, 0], ["Ni", "4e", 0.25, 0.25, 0], ["Co", "2b", 0, 0.5, 0], ["Se", "4i", 0.1671, 0, 0.2362], ["Se", "4i", 0.3349, 0, 0.7567], ["Se", "8j", 0.0819, 0.253, 0.7566]], "relaxed_in": "r²SCAN+rVV10", "starting_structure": "a calculated one from the Alexandria database"}, "ground_state": {"method": "r²SCAN+rVV10", "program": "our DFT code", "energy_above_hull_meV_per_atom": 1, "magnetic_order": "none"}, "notes_on_the_results": {"notes": ["By Löwdin's projections, Co's d orbitals hold 7.83 electrons, and dxy + dx²−y² − (dxz + dyz)/2 − dz² is +0.01, with z along the axis of Vzz. These counts move charge from anions to cations, so they compare only between sites with like neighbours, and to about 0.03 electron. A positive imbalance makes Vzz more positive, but uneven p orbitals, which aren't counted, often outweigh it.", "The gradient at Ni1 and Ni2 is less sure than the known error says. In our repeats of gradients over 0.3 × 10²¹ V/m² that passed our other checks, our DFT code's and VASP's sizes differed by over a quarter at 17 of 48 sites of Ni and 12 of 44 of Ir, against 4% of all others.", "At Ni1, Ni2, Se1, Se2 and Se3, a coarser mesh of k-points may change the gradient by up to a quarter, or by 0.04 × 10²¹ V/m² where it is small.", "Where the asymmetry is near 1, Vzz's sign and axis say little.", "The remaining notes are on the crystal's structure and ground state.", "The crystal's structure is within 0.1 Å of space group P-3m1."]}, "run_times": {"this_property": ["Our DFT code, r²SCAN+rVV10 single point with electric field gradients, 2 runs (12 atoms): 13 s (400 k-points) and 35 s (960 k-points) on 16 vCPUs (AMD EPYC).", "Our DFT code, r²SCAN+rVV10 single point (12 atoms, 384 k-points): 23 s on 16 vCPUs (AMD EPYC).", "Together these used 19 vCPU-minutes."]}}